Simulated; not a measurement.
{"formula": "YCuTeS", "space_group": "P2_1/c", "property": "point defect", "of": {"defect": "S on Te's site"}, "method": {"name": "r²SCAN supercell at one k-point, searched from several starting structures in PBEsol, corrected for its size, and set against HSE06's band edges", "program": "VASP 6.6.1, with our DFT code for the band edges and the permittivity, and pydefect 0.10.1 for the correction"}, "notes": ["Charges from +2 to −2 were calculated, in a supercell of 48 atoms whose images lie 9.7 Å apart. There, at one mean-value k-point, away from Γ, VASP relaxed 15 defect structures with PBEsol, and then, with r²SCAN, the best at each charge that the defect held. A relaxation stops, often at its first step in the second functional, once it is predicted to gain under 4 meV more in the first or 8 meV in the second, and that gain is counted. One that runs out of steps may have up to 50 meV left. The size correction (after Kumagai and Oba) uses a static permittivity of 20 to 37 by axis.", "An electron that might trap itself beside it wasn't sought. Only the nearest neighbours are listed, so longer bonds may be left out.", "The remaining notes are on the crystal's structure and ground state.", "r²SCAN puts Cu's and Ag's filled d levels too high, so such a compound's gap is typically 0.6 to 1.1 eV too narrow, and can close.", "With spin–orbit coupling a gap in r²SCAN is usually too narrow, so it needn't be nearer the real one than the gap without."], "caution": "Some of these results are doubtful; see the notes after them.", "values": {"host_band_gap_eV": 1.13, "stable_charges": [0], "transition_levels": [], "formation_energy_with_fermi_level_at_valence_band_top_eV": {"0": 0.44}, "formation_energy_with_fermi_level_in_mid_gap_eV": 0.44, "growth_for_these_energies": {"favours_the_defect": "most", "chemical_potentials_from_elements_at_0_K_eV": {"S": -1.41, "Te": -0.22}, "in_equilibrium_with": ["the phases into which the crystal would decompose, in its place", "solid Y₂TeS₂ from the Materials Project", "solid Y₂S₃ (structure by analogy)"]}}, "structure": {"cell": {"a": 6.309, "b": 7.42, "c": 7.441, "beta": 92.73}, "sites": [["Y", "4e", 0.1377, 0.0227, 0.2699], ["Cu", "4e", 0.4229, 0.6543, 0.4637], ["Te", "4e", 0.3791, 0.1115, 0.7242], ["S", "4e", 0.0774, 0.7322, 0.4993]], "relaxed_in": "r²SCAN", "starting_structure": "a guess, made by putting other elements into another crystal's structure, and relaxing or resizing it with learned potentials"}, "ground_state": {"method": "r²SCAN", "program": "our DFT code", "energy_above_hull_meV_per_atom": 35, "magnetic_order": "none"}, "notes_on_the_results": {"notes": ["Aligned by the mean electrostatic potential, HSE06's valence-band top lies 0.40 eV below r²SCAN's, and its conduction-band bottom 0.03 eV above r²SCAN's, whose gap is 0.71 eV with the supercell's settings. These values leave out spin–orbit coupling, which narrows the ground state's gap by 0.10 eV. Unless it is said below, a deep level stays put while those edges move, so its depth changes by that edge's shift.", "The defect is neutral at every Fermi level, with no level in the gap.", "At a charge of 0, it has 3 Cu at 2.30 to 2.42 Å and 2 Y at 2.90 Å, where Te had 3 Cu at 2.59 to 2.66 Å and 3 Y at 3.14 to 3.41 Å (of which 1 Y is now 3.65 Å away), and lies 0.3 Å off the site.", "These energies put the crystal 35 meV per atom above its competing phases of other formulas, so it is taken as level with them, which narrows the chemical potentials' range or fixes them."], "on_the_method": {"known_error": "This sort of defect wasn't checked systematically, but donors' levels deeper than 0.1 eV were 0.4 eV from measured ones on average, and anion vacancies' 0.6 eV; formation energies were 0.5 eV off for Schottky and Frenkel pairs, nearly all in halides, and a like calculation of neutral oxygen vacancies was 0.8 eV off."}}, "run_times": {"this_property": ["Our DFT code, r²SCAN single point (16 atoms, 36 k-points): 15 s on 4 vCPUs (Intel Xeon).", "Our DFT code, HSE06 single point with band energies (16 atoms, 54 k-points, bands at 1 k-point): 4.4 min on 16 vCPUs (AMD EPYC).", "Our DFT code, HSE06 single point (16 atoms, 54 k-points): 3.6 min on 16 vCPUs (AMD EPYC).", "Our DFT code, r²SCAN single point with band energies (16 atoms, 54 k-points, bands at 4 k-points): 19 s on 4 vCPUs (Intel Xeon).", "Our DFT code, r²SCAN DFPT Γ-point phonons, permittivity and Born charges with their ground state (16 atoms, 108 k-points, 441-point k-mesh for the density and further k-points of its own for the field's response): 6.4 min on 16 vCPUs (AMD EPYC).", "pydefect, finite-size charge corrections, 12 runs: 2 to 3 s each on 4 vCPUs, summing to 33 s.", "Its runs, timed or not, include those on the perfect crystal, and any on an element, but not those behind its hull of competing phases."]}}